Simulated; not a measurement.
{"formula": "C14H14Cl2FeN3O3", "space_group": "P-1", "property": "effective masses", "method": {"name": "r²SCAN+rVV10 without spin–orbit coupling or phonons, as the bare bands' conductivity masses, averaged over each edge's carriers at 300 K", "program": "The DFT code and BoltzTraP2 26.3.1"}, "notes": ["A carrier's mass is the harmonic mean over directions.", "The distance to the next band is the least at one k-point, among the states within 0.1 eV of the edge.", "The moments are held in their order, which a real crystal may have lost at 300 K. Another order, even of nearly the same energy, can halve or double a heavy mass.", "Values are capped at 50 mₑ. A heavier mass is only rough, and the interpolation's noise can make it far too light.", "Coordinates of k are in the reciprocal axes of the conventional cell.", "The remaining notes are on the crystal's structure and ground state.", "Without a U, the gap in r²SCAN+rVV10 of a compound with moments on an open d shell can be several times too narrow.", "r²SCAN+rVV10 can choose the wrong magnetic order, or give one to a crystal that really has none."], "caution": "Some of these results are doubtful; see the notes after them.", "values": {"electron_mass_mₑ": "over 50", "electron_masses_by_direction_mₑ": {"at 13° from [1−10]": 37, "at 13° from [110]": "over 50", "normal to the ab plane": "over 50"}, "electron_density_of_states_mass_mₑ": 14, "effective_density_of_conduction_states_at_300_K_per_cm3": 1.4e+21, "conduction_bottom_at": "zone-boundary point k = (0.5, −0.5, 0)", "distance_to_the_next_conduction_band_of_its_spin_eV": 0.14, "hole_mass_mₑ": "over 50", "hole_masses_by_direction_mₑ": {"at 12° from the normal to the ac plane": "over 50", "at 14° from [101]": "over 50", "at 19° from a": "over 50"}, "hole_density_of_states_mass_mₑ": 20, "effective_density_of_valence_states_at_300_K_per_cm3": 2.2e+21, "valence_top_at": "zone-boundary point k = (0.5, −0.5, 0)", "distance_to_the_next_valence_band_of_its_spin_eV": 0.32}, "structure": {"cell": {"a": 8.387, "b": 8.515, "c": 11.897, "alpha": 99.31, "beta": 99.34, "gamma": 111.35}, "sites": [["N", "2i", 0.1191, 0.0298, 0.3085], ["N", "2i", 0.2647, 0.8401, 0.4004], ["N", "2i", 0.265, 0.6206, 0.2194], ["H", "2i", 0.0042, 0.0804, 0.1596], ["H", "2i", 0.0406, 0.6696, 0.7301], ["H", "2i", 0.0565, 0.4098, 0.4905], ["H", "2i", 0.1963, 0.2391, 0.5889], ["H", "2i", 0.1835, 0.5195, 0.0401], ["H", "2i", 0.3034, 0.0747, 0.9244], ["H", "2i", 0.3519, 0.1579, 0.8013], ["H", "2i", 0.3309, 0.3153, 0.0425], ["H", "2i", 0.3369, 0.8493, 0.7895], ["H", "2i", 0.4749, 0.0621, 0.0912], ["H", "2i", 0.5094, 0.0161, 0.3212], ["H", "2i", 0.4813, 0.7737, 0.0666], ["H", "2i", 0.5089, 0.5076, 0.4172], ["H", "2i", 0.5048, 0.3143, 0.2367], ["Fe", "2i", 0.161, 0.8133, 0.2225], ["C", "2i", 0.0184, 0.2583, 0.3168], ["C", "2i", 0.0432, 0.1197, 0.2546], ["C", "2i", 0.0733, 0.3029, 0.4384], ["C", "2i", 0.1525, 0.2097, 0.4942], ["C", "2i", 0.1739, 0.0742, 0.4259], ["C", "2i", 0.2612, 0.9707, 0.4807], ["C", "2i", 0.2572, 0.5132, 0.1217], ["C", "2i", 0.3415, 0.4002, 0.1241], ["C", "2i", 0.3438, 0.7321, 0.4301], ["C", "2i", 0.3514, 0.6165, 0.3237], ["C", "2i", 0.4047, 0.1163, 0.8756], ["C", "2i", 0.4367, 0.3998, 0.2309], ["C", "2i", 0.4401, 0.5084, 0.3325], ["C", "2i", 0.4544, 0.9665, 0.8351], ["O", "2i", 0.3223, 0.0125, 0.5877], ["O", "2i", 0.4021, 0.7227, 0.5289], ["O", "2i", 0.432, 0.9987, 0.2446], ["Cl", "2i", 0.1175, 0.3847, 0.788], ["Cl", "2i", 0.1189, 0.8335, 0.034]], "relaxed_in": "r²SCAN+rVV10", "starting_structure": "a measured one from the Crystallography Open Database"}, "ground_state": {"method": "r²SCAN+rVV10", "program": "dft", "energy_above_hull_meV_per_atom": 222, "magnetic_order": "antiferromagnetic"}, "notes_on_the_results": {"notes": ["Electrons, whose edge lies at the zone-boundary point k = (0.5, −0.5, 0): 37.2 mₑ at 13° from [1−10], 83 at 13° from [110] and 11000 normal to the ab plane, with a harmonic mean of 77. Their density-of-states mass, with all bands and valleys, is 14.4 mₑ. At the edge's own wavevector, the next band of its spin lies 0.17 eV higher. Among the states within 0.1 eV of the edge, that vertical distance falls to about 0.14 eV.", "Holes, whose edge lies at the zone-boundary point k = (0.5, −0.5, 0): 540 mₑ at 12° from the normal to the ac plane, 810 at 14° from [101] and 1600 at 19° from a, with a harmonic mean of 800. Their density-of-states mass, with all bands and valleys, is 19.7 mₑ. At the edge's own wavevector, the next band of its spin lies 0.32 eV lower. Among the states within 0.1 eV of the edge, that vertical distance is no smaller.", "The gap of these bands, 1.63 eV, is well under HSE06's, 3.37, but HSE06 can overstate the gaps of such compounds, so either may be the nearer."], "on_the_method": {"known_error": "We have no test on magnets or on crystals of molecules or on bands as narrow as its electrons' and holes', whose masses depend strongly on the functional, and whose real carriers often hop as small polarons."}}, "run_times": {"this_property": ["r²SCAN+rVV10 single point with band energies, 5 runs (74 atoms, 60 k-points, spin-polarised): from 2.3 min (bands at 1 k-point) to 12 min (bands at 320 k-points) on 16 vCPUs (Intel Xeon), summing to 36 min.", "BoltzTraP2, band interpolation and Boltzmann transport (74 atoms, 14 bands, 38 irreducible k-points): 4 s on 4 vCPUs (AMD EPYC).", "Together these used 9.7 vCPU-hours."]}}